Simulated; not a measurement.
{"material": "amorphous Al₂TiO₅", "nominal_atomic_percent": {"Al": 25.0, "O": 62.5, "Ti": 12.5}, "how_its_cells_were_made": "The learned potential PET-MAD-S 1.6 cooled 6 melts of about 96 atoms (starting temperature 2900 to 3600 K) at 64 to 78 K/ps, with its pressure corrected to DFT's, to 45% of their starting temperature, and then to 300 K in a few ps. VASP, in r²SCAN+rVV10 without spin, then relaxed each glass's atoms and volume at 0 K. Springs kept the hot anions from pairing. So fast a quench leaves more disorder than a real glass has, and the composition may really crystallise or unmix.", "cell": "Number 4 of 4. One cell's values scatter about the glass's.", "atoms_in_the_cell": {"Al": 24, "O": 60, "Ti": 12}, "structure": {"method": "A learned potential's quench, last relaxed in r²SCAN+rVV10 by our DFT code.", "cubic_cell_side_angstrom": 10.251, "positions_angstrom": {"Al": [[4.37, 0.82, 3.71], [4.53, 7.32, 10.16], [2.7, 4.06, 5.08], [5.65, 1.3, 6.45], [0.05, 1.22, 9.67], [2.87, 9.36, 1.36], [3.0, 3.02, 2.5], [1.12, 9.51, 7.68], [6.97, 7.04, 8.05], [8.42, 2.24, 7.11], [0.37, 6.06, 4.74], [2.34, 5.16, 9.46], [6.72, 5.98, 2.9], [9.63, 7.54, 2.79], [7.46, 4.33, 9.4], [0.28, 3.28, 1.08], [7.3, 0.51, 3.81], [10.04, 9.08, 0.64], [7.2, 8.57, 1.51], [2.49, 2.26, 8.32], [5.32, 6.08, 5.22], [2.77, 6.72, 6.69], [4.85, 8.5, 2.91], [3.84, 8.97, 6.01]], "O": [[4.66, 10.13, 7.03], [9.34, 3.63, 2.64], [6.78, 4.62, 1.84], [7.67, 8.71, 7.78], [9.69, 7.54, 4.6], [2.37, 8.44, 7.0], [10.07, 9.41, 6.6], [8.24, 9.23, 0.2], [0.38, 9.72, 9.28], [3.78, 1.26, 9.25], [1.37, 0.52, 4.24], [6.08, 0.18, 9.63], [8.06, 3.88, 7.77], [1.11, 3.26, 4.56], [4.07, 9.43, 4.39], [7.96, 7.12, 2.33], [6.93, 1.84, 2.59], [9.6, 1.61, 1.01], [8.29, 6.66, 6.71], [3.36, 3.69, 9.05], [6.87, 5.36, 4.58], [3.49, 2.31, 4.03], [1.86, 5.75, 5.56], [6.49, 9.48, 2.82], [10.22, 7.33, 0.82], [7.94, 6.14, 9.33], [1.9, 0.8, 7.37], [3.04, 7.83, 2.31], [4.27, 7.3, 5.96], [5.64, 4.57, 9.23], [9.95, 2.01, 6.2], [1.28, 4.83, 0.78], [0.78, 5.85, 8.74], [5.59, 7.81, 1.22], [4.09, 0.05, 2.12], [3.34, 6.1, 0.38], [9.55, 9.27, 2.42], [7.16, 1.0, 7.21], [1.27, 9.96, 1.31], [0.7, 6.27, 3.0], [5.32, 6.88, 3.59], [5.44, 7.77, 8.74], [9.09, 1.23, 3.76], [4.27, 4.7, 5.63], [6.88, 2.74, 10.17], [7.71, 9.51, 5.05], [3.29, 5.82, 8.04], [2.93, 4.73, 3.13], [9.1, 4.15, 0.14], [8.95, 1.35, 8.62], [7.84, 3.02, 5.47], [6.08, 5.71, 6.99], [1.46, 2.34, 2.07], [9.47, 4.87, 5.21], [2.48, 3.04, 6.63], [5.8, 1.13, 4.73], [3.45, 8.82, 10.01], [5.12, 2.7, 7.36], [1.14, 2.52, 9.47], [4.26, 2.95, 1.26]], "Ti": [[9.42, 3.08, 4.42], [4.96, 2.78, 9.94], [4.58, 9.87, 8.92], [7.71, 10.19, 8.78], [4.64, 4.45, 7.58], [2.32, 6.06, 2.06], [7.69, 3.06, 1.66], [0.33, 0.72, 2.74], [9.77, 5.88, 9.97], [8.71, 8.47, 5.99], [1.37, 1.7, 5.7], [7.83, 4.93, 6.13]]}}, "density": {"method": "The volume that VASP's r²SCAN+rVV10 gave after the learned potential's quench.", "known_error": "It was 4% from the measured density (root mean square) in 45 oxide glasses and dense films.", "g_per_cm3": 3.36}, "thermal_conductivity": {"method": "Calculated by the harmonic theory of Allen and Feldman, in r²SCAN+rVV10 without spin, by our plane-wave PAW DFT code. That relaxed the cell's atoms again at its volume, to 0.003 eV/Å, and found its force constants by perturbation theory, at 500 eV and Γ. They were interpolated to 4×4×4 wavevectors, with the long-ranged forces of the Born charges. A mode's diffusivity sums its couplings to the others by the heat flux, and we gave that sum's delta function a Gaussian's standard deviation of 1.5 meV, which is four spacings of the lower half of the modes. The modes have Bose–Einstein statistics, and the structure is frozen at every temperature. Anharmonicity, the long free paths of sound waves, any electrons' heat and a film's interfaces are left out.", "known_error": "It usually reads low, and it failed its check on films. For about 55 bulk oxide glasses at room temperature, it gave a median 0.8 of the measured value, and 0.65 to 1.1 for eight in ten. About a quarter of those were measured as diffusivities, which we multiplied by our own heat capacities. For 19 oxide and nitride films the median was 0.8 too, but that range was 0.5 to 1.6, and it predicted the changes between one laboratory's films no better than assuming none. In–Zn and In–Ga–Zn oxides read 0.45 to 0.75, and no oxide of Hf or Zr could be checked. Other temperatures are nearly unchecked, and the cold values can be much lower still, as Si₃N₄'s was at 100 K.", "at_300_k_w_per_m_k": 1.35, "along_x_y_and_z_at_300_k_w_per_m_k": [1.3, 1.35, 1.4], "by_temperature_w_per_m_k": {"100 K": 0.535, "150 K": 0.831, "200 K": 1.06, "250 K": 1.23, "300 K": 1.35, "400 K": 1.51, "500 K": 1.6, "600 K": 1.65}}, "dielectric_response": {"method": "Perturbation theory in r²SCAN+rVV10 by our DFT code, on a shifted 2×2×2 mesh, with the ions' part from the harmonic modes at Γ. One soft mode can dominate that part in a cell.", "known_error": "These weren't themselves checked against measurements. In 356 oxide cells both constants were a median 2% above those of a method in VASP, whose static constant erred by about 25% against measured oxides. That one was 1.6 to 1.8 times too high for five of nine films with much La or Zr, and only 0.4 to 0.6 of the four highest measured constants, those of Nb₂O₅, SrTa₂O₆, LaLuO₃ and a bismuth borate.", "electronic_dielectric_constant": 3.59, "static_dielectric_constant": 12.2, "mean_born_charges_e": {"Al": 3.01, "O": -2.06, "Ti": 4.31}}, "notes_on_the_results": {"remarks": ["2 melts gave no relaxation. The relaxation stalled."]}, "run_times": ["r²SCAN+rVV10 relaxation, perturbation theory with a field and Allen–Feldman sums in our DFT code (96 atoms): 333 s on 16 vCPUs (AMD EPYC)."]}